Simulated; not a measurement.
{"formula": "V5Al", "space_group": "Cmmm", "property": "magnetocrystalline anisotropy and orbital moments", "method": {"name": "r²SCAN with spin–orbit coupling, in the projected form, by second variation, summed by tetrahedra", "program": "dft", "known_error": "On 20 ferromagnetic metals in our tests, given their measured structures and orders, it had the measured easy direction for 16 and the anisotropy constant within a factor of two for 10, but another order can reverse its sign. r²SCAN has no unique form for spins that can tilt. On 60 random magnets with small cells, in the DFT code but with smearing, older PAW data and coarser k-meshes, the spin–orbit part in its multicollinear form, which we trust less, differed from the projected form's by a median of 21%, and had the other sign for 6. In the projected form, second variation came within 10% of self-consistent runs for 56 of the 58 of those that had both."}, "notes": ["In the calculated order, spins are opposed in all of the V2–V2 pairs at 2.85 Å and in all of the V1–V1 pairs at 3.06 Å. An element's sites are numbered as they come in the structure. The real crystal's pattern can be another.", "The anisotropy is for 0 K, and includes the dipolar energy. We haven't tested the orbital moments against measurements.", "The remaining notes are on the crystal's structure and ground state.", "r²SCAN's large moments on V made several metals' volumes over 5% too large in our tests."], "caution": "The crystal's structure or ground state is in some doubt; see the notes after the results.", "structure": {"cell": {"a": 4.317, "b": 12.662, "c": 3.062}, "sites": [["V", "2a", 0, 0, 0], ["V", "4i", 0, 0.3234, 0], ["V", "4j", 0, 0.1627, 0.5], ["Al", "2c", 0.5, 0, 0.5]], "relaxed_in": "r²SCAN", "starting_structure": "a calculated one from the Open Quantum Materials Database"}, "values": {"anisotropy_constant_MJ_per_m3": 0.021, "anisotropy_energy_meV_per_magnetic_atom": 0.0036, "easy_axis": "a", "hard_axis": "b", "direction_is_clear_of_the_k_point_error": false, "orbital_moments_μB": {"spins along a": {"V1": -0.02, "V2": -0.016}, "spins along c": {"V1": -0.019, "V2": -0.016}}}, "ground_state": {"method": "r²SCAN", "program": "dft", "energy_above_hull_meV_per_atom": null, "magnetic_order": "antiferromagnetic"}, "notes_on_the_results": {"notes": ["Spin–orbit coupling is added to the collinear state by second variation. In r²SCAN the spin moments within atomic spheres are V1 ±1.55, V2 ±1.30 μB.", "The easiest direction comes out as a. Spins along c cost 0.0036 meV per magnetic atom more, and along b, the hardest, 0.0091. The barrier between the first two is K = 0.0206 MJ/m³, to within about 0.0105 from the k-points and how they are summed. K is too near its error, so which direction is easier isn't settled.", "In meV per magnetic atom, the energy along c less that along a is made of +0.0087 from spin–orbit coupling in second variation with smearing, −0.0037 from removing the smearing and −0.0014 from the dipolar fields between the atoms (without a sample's shape). Half the change in each element's spin–orbit energy is V +0.0083, Al +0.0004. That splits what two elements cause together equally between them, and would add up to the first part if second order were exact.", "Orbital moments are means over a site's atoms, projected on orthogonalised (Löwdin) atomic orbitals, in second variation, and positive where parallel to the atom's spin.", "The dipolar part is summed over the spin density of the run without spin–orbit coupling. It leaves out each atom's field on itself, taking an atom to be all the points that lie nearest to it. With touching spheres as the atoms, it would be −0.0013 meV per magnetic atom, in place of −0.0014.", "In its projected form, r²SCAN sees the spin density only along the direction that is being tested, so a tilt of the spins away from that direction has no exchange field.", "The finest k-mesh has 1,944 points. The directions' energies are summed on it by tetrahedra, which have no smearing but converge more slowly with the k-mesh. The density, the spin and orbital moments and the elements' shares have a Gaussian smearing of 0.1 eV. The PAW data and the cutoff, of 429 eV, are the defaults of the DFT code.", "The remaining notes are on the crystal's structure and ground state.", "Only some starts reach its moments, and DFT often gives such a metal moments that the real one lacks, so this one's may not be real.", "The energy above the hull isn't given."]}, "run_times": {"this_property": ["r²SCAN single point (12 atoms, 243 k-points, spin-polarised): 42 s on 4 vCPUs (Intel Xeon).", "NumPy and SciPy, dipolar sum over the spin density: 8 s on 4 vCPUs (Intel Xeon).", "r²SCAN single point with force-theorem magnetic anisotropy, continued from the converged state (12 atoms, 243 k-points, 1,944-point k-mesh for the non-self-consistent bands, spin-polarised): 6.7 min on 4 vCPUs (Intel Xeon).", "Together these used 30 vCPU-minutes."]}}